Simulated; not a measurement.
{"formula": "ScZr2ZnN", "space_group": "P4/mmm", "property": "orbital make-up of the electronic states", "method": {"name": "r²SCAN, with Löwdin's projections of the states", "program": "our DFT code", "known_error": "In our tests on 61 crystals, our DFT code and VASP agreed within 0.05 eV on a centre and 1 point on a share nine times in ten, but another choice of orbitals often changes a share by 10 to 60% of itself, and typically moves a centre by 0.1 eV, or by 0.3 for an early metal's d and 0.7 for a metal's p."}, "notes": ["Our DFT code projects the states on free atoms' orbitals, made orthogonal by Löwdin's method, and our own script averages over energy, so counts and shares are approximate.", "A shell's centre is the mean energy of the middle 80% of its filled states, over all its element's atoms, and its marks are the means around their 10% and 90% points. Its count includes its share of the bonds, so a formally empty shell has one too.", "What a shell has below the lowest energy that is counted, as in the 2s bands of N, O and F, is left out, so its count can be short.", "In our tests against measurement (in arXiv:1505.05245 and arXiv:2007.11150), r²SCAN put the d states of Zn and Cd 1.6 to 3.2 eV too high.", "Energies are from the Fermi level, and states are counted down to −12 eV, or −17 for Zn 3d. A shell may have gaps between its marks, so its centre is a mean and needn't be a level. Weight in a distant band can pull a mark far out, and the centre too.", "Densities of states are of both spins, and are converged to about 5%, except beside narrow peaks and in dips. Those at the Fermi level are averaged over about 0.1 eV, so beside a steep edge they take in its tail.", "The rest of the states lies in shells that aren't named, such as most elements' outer s, or in no orbital, as between the atoms. Most metals' empty p shells aren't projected on, so their neighbours' counts and shares take in part of that weight.", "The d shell of Sc is wide enough to take in part of the neighbours' states, so its weight in the filled states and at the Fermi level can be too high."], "values": {"filled_shells": {"Sc 3d": {"electrons_per_atom": 1.9, "centre_eV": -2.03, "lower_mark_eV": -5.4, "upper_mark_eV": -0.4}, "Zr 4d": {"electrons_per_atom": 3.1, "centre_eV": -2.11, "lower_mark_eV": -5.5, "upper_mark_eV": -0.4}, "Zn 3d": {"electrons_per_atom": 9.9, "centre_eV": -6.94, "lower_mark_eV": -7.0, "upper_mark_eV": -6.9}, "N 2p": {"electrons_per_atom": 4.1, "centre_eV": -4.99, "lower_mark_eV": -6.2, "upper_mark_eV": -3.7}}, "states_at_the_fermi_level_per_eV_per_atom": 0.44, "mean_states_per_eV_per_atom_in_ranges_from_the_fermi_level": {"−1.5 to 0 eV": 0.62, "−0.3 to 0 eV": 0.43, "0 to 0.3 eV": 0.45, "0 to 1.5 eV": 0.8}, "shares_at_the_fermi_level_percent": {"Zr 4d": 71, "Sc 3d": 23, "N 2p": 2, "Zn 3d": 1, "the rest": 4}, "states_at_the_fermi_level_per_eV_per_atom_of_its_element": {"Sc 3d": 0.49, "Zr 4d": 0.77, "Zn 3d": 0.017, "N 2p": 0.041}}, "structure": {"cell": {"a": 4.439, "c": 4.355}, "sites": [["Sc", "1a", 0, 0, 0], ["Zr", "2e", 0, 0.5, 0.5], ["Zn", "1c", 0.5, 0.5, 0], ["N", "1b", 0, 0, 0.5]], "relaxed_in": "r²SCAN", "starting_structure": "a calculated one from the Alexandria database"}, "ground_state": {"method": "r²SCAN", "program": "our DFT code", "energy_above_hull_meV_per_atom": 63, "magnetic_order": "none"}, "notes_on_the_results": {"notes": ["Within 1.5 eV of the Fermi level the density of states, per eV and atom and averaged over about 0.1 eV, is highest (1.36) at +1.05 eV. Within 1.5 eV of the Fermi level it is lowest (0.37) at −0.45 eV."]}, "run_times": {"this_property": ["Our DFT code, r²SCAN single point with density of states (5 atoms, 8×8×8 k-mesh, 15×15×15 k-mesh for the density of states): 21 s on 4 vCPUs (AMD EPYC)."]}}